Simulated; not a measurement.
{"formula": "Dy2Te4O11", "space_group": "C2/c", "property": "electric field gradients and quadrupole couplings", "method": {"name": "r²SCAN", "program": "our DFT code", "known_error": "In our tests on 74 crystals, 83 quadrupole couplings of various elements lay typically 10% from the measured ones, and within 25% four times in five, though small ones can be far off."}, "notes": ["The gradients are for atoms at rest. Vzz is the tensor's principal value of largest size. A coupling is the size of eQVzz/h, for the isotope's tabulated quadrupole moment Q (Stone, IAEA, INDC(NDS)-0833, 2021). A site's number counts its element's sites in the structure's order.", "Spin–orbit coupling is left out, which can move the gradients at and beside Te. In our tests it moved some heavy elements' by next to nothing, and Bi's in Bi₂Se₃ by over half.", "Any hyperfine field from the 4f moments of Dy is left out.", "The remaining notes are on the crystal's structure and ground state.", "Dy is calculated as trivalent, with its 4f electrons held in the core, so their moment and levels are left out. Its PAW file is pslibrary's, regenerated with an added f projector that was set by agreement with VASP.", "The gap in r²SCAN is usually too narrow, but the 4f levels that are left out, above all Pr's and Tb's, can really lie inside a wide gap, and make the real one narrower still.", "The ground state's values with spin–orbit coupling are our DFT code's without it, plus the changes that VASP finds in r²SCAN, since our DFT code can't add it with our PAW files that hold 4f electrons in the core."], "caution": "Some of these results are doubtful; see the notes after them.", "values": {"sites": {"Dy": {"Vzz_1e21_V_per_m2": null}, "Te1": {"Vzz_1e21_V_per_m2": -50.2, "asymmetry": 0.46}, "Te2": {"Vzz_1e21_V_per_m2": -46.9, "asymmetry": 0.16}, "O1": {"Vzz_1e21_V_per_m2": 10.9, "asymmetry": 0.31, "Vzz_axis": "at 19° to its shortest bond (to Te)", "isotope": "17O", "quadrupole_coupling_size_MHz": 6.73, "highest_NQR_line_MHz": 1.98}, "O2": {"Vzz_1e21_V_per_m2": 10.9, "asymmetry": 0.11, "Vzz_axis": "towards a neighbouring Te", "isotope": "17O", "quadrupole_coupling_size_MHz": 6.76, "highest_NQR_line_MHz": 2.02}, "O3": {"Vzz_1e21_V_per_m2": 11.9, "asymmetry": 0.19, "Vzz_axis": "towards a neighbouring Te", "isotope": "17O", "quadrupole_coupling_size_MHz": 7.39, "highest_NQR_line_MHz": 2.2}, "O4": {"Vzz_1e21_V_per_m2": 12.0, "asymmetry": 0.12, "Vzz_axis": "towards a neighbouring Te", "isotope": "17O", "quadrupole_coupling_size_MHz": 7.45, "highest_NQR_line_MHz": 2.23}, "O5": {"Vzz_1e21_V_per_m2": 11.2, "asymmetry": 0.22, "Vzz_axis": "towards a neighbouring Te", "isotope": "17O", "quadrupole_coupling_size_MHz": 6.96, "highest_NQR_line_MHz": 2.07}, "O6": {"Vzz_1e21_V_per_m2": 10.2, "asymmetry": 0.65, "Vzz_axis": "towards a neighbouring Te", "isotope": "17O", "quadrupole_coupling_size_MHz": 6.3, "highest_NQR_line_MHz": 1.77}}}, "structure": {"cell": {"a": 12.385, "b": 5.123, "c": 16.126, "beta": 105.69}, "sites": [["Dy", "8f", 0.1184, 0.2481, 0.0364], ["Te", "8f", 0.121, 0.2208, 0.6983], ["Te", "8f", 0.1288, 0.2191, 0.3745], ["O", "4e", 0, 0.6516, 0.25], ["O", "8f", 0.0238, 0.082, 0.5955], ["O", "8f", 0.0704, 0.39, 0.4555], ["O", "8f", 0.1466, 0.4439, 0.1669], ["O", "8f", 0.208, 0.0454, 0.9465], ["O", "8f", 0.2465, 0.0636, 0.6259]], "relaxed_in": "r²SCAN", "starting_structure": "a measured one from the Crystallography Open Database"}, "ground_state": {"method": "r²SCAN", "program": "our DFT code", "energy_above_hull_meV_per_atom": 0, "magnetic_order_without_4f_moments": "none"}, "notes_on_the_results": {"notes": ["In 10²¹ V/m², Vzz comes out as +7.61 (asymmetry 0.90) at Dy. That isn't given as a value, since the 4f electrons are frozen as a round shell, which leaves out their own gradient.", "By Löwdin's projections, O3's p orbital along the axis of Vzz holds 1.46 electrons, and the two across it 1.78 each on average; O4's p orbital along the axis of Vzz holds 1.46 electrons, and the two across it 1.79 each on average; O5's p orbital along the axis of Vzz holds 1.47 electrons, and the two across it 1.78 each on average. These counts move charge from anions to cations, so they compare only between sites with like neighbours, and to about 0.03 electron. In our tests such counts followed large changes of a gradient, but not always those of about 10%.", "Where the asymmetry is near 1, Vzz's sign and axis say little."]}, "run_times": {"this_property": ["Our DFT code, r²SCAN single point with electric field gradients (34 atoms, 108 k-points): 27 s on 16 vCPUs (AMD EPYC).", "Our DFT code, r²SCAN single point (34 atoms, 108 k-points): 40 s on 16 vCPUs (AMD EPYC).", "Together these used 18 vCPU-minutes."]}}